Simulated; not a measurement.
{"film": "amorphous In–Ga–Zn oxide (In:Ga:Zn = 1:3:6)", "defect": "an oxygen vacancy", "method": "Plane-wave PAW DFT in VASP 6.6.1, with the potentials In_d, Ga_d_GW, Zn, O and H, at 450 eV, in a periodic amorphous cell of about 72 metal atoms, made self-consistent at the one k-point (¼, ¼, ¼). Each run begins with a rough one in PBEsol, which in a charged cell gives a BRMIX warning, as it starts from neutral atoms. Every run is a single point at a structure that r²SCAN relaxed in our DFT code, in a cell that a learned potential had quenched. A defect's structure is a minimum from a search about one site. It needn't be the lowest there, nor its charge the stable one. The cell has one defect for about 100 O, and a uniform background cancels any charge. Its O are matched to the perfect film's by the least movement, which also names any vacant site, and a distance from the defect is from the nearest of that site and its H. r²SCAN and LAK are meta-GGAs, and HSE06 is a screened hybrid. A shift is a core electron's binding energy, as XPS sees it, less its element's mean in the perfect cell. An initial-state shift has no hole, and is that of the depth of r²SCAN's 1s level, for the metals too. A shift with the hole comes from the cost in total energy of taking an electron from one atom's O 1s, In 3d, Ga 2p or Zn 2p shell and out of the cell, while the valence electrons relax, without spin, and the atoms and the other core electrons are held. That cost less the 1s level's depth is set against its mean over eight O, or two atoms of that metal, drawn at random from the perfect cell, and the difference is added to the initial-state shift. A defect's cell is aligned with the perfect one on the levels of the half of the atoms that lie furthest from the defect. The atoms described are any hydroxyl's O, the nearest metal to any H on metal and, where electrons are trapped, the nearby metal or pair of metals whose spheres gain most s electrons in r²SCAN. Beside an H, those must also match the metals that hold the electrons in our DFT code. If that leaves no O or no metal, the most changed one is added, which is that within 4 Å whose 1s level the defect moves most, up or down. In, Ga and Zn count as bonded to O within 2.65, 2.35 and 2.5 Å, and to H within 2.45, 2.2 and 2.25, and H to O within 1.3.", "film's_making": "The film is modelled by 8 cubic, periodic and stoichiometric cells of 154 atoms, with no surface and no hydrogen of their own. A learned potential cooled each from a melt, at 10 K/ps from 1,900 to 700 K, at no pressure. r²SCAN relaxed the cells to zero pressure, though a cube keeps a shear stress of about 1 GPa, and aged them: it put a vacancy (neutral, and +2) or a proton at each O, or a hydride beside each metal atom, relaxed, undid that and relaxed again, and kept any form that was over 0.04 eV lower with no O–O or metal–metal bond. A wider search can still find lower ones. A sputtered or ALD film isn't made so, and its structure may differ.", "known_errors": "An initial-state shift can have the wrong sign beside a defect: in our first 450 or so defects, r²SCAN's hole added 0.4 to 1.0 eV at a hydroxyl, and took 0.3 to 1.0 eV from a metal with trapped electrons, 0.2 ± 0.1 from a hydride's metal and 0.1 ± 0.2 from an O beside a vacancy. Beside a charged defect that was alone, with no free carriers, the shifts would be roughly 0.2 eV higher for each positive charge and lower for each negative one, which can be 100% of them, and that isn't added. The few drawn atoms leave the zero of the shifts with a hole unsure by about 0.04 eV, or 8% of a shift of 0.5 eV. In five defects' cells, a cutoff of 600 eV or four k-points moved r²SCAN's shifts by at most 0.01 eV, or 2% of their mean size. Between gases, such shifts were within about 5% of those of PySCF with all electrons, though each metal had only two or three gases. No larger cell was tried, and no second code has repeated a film.", "lab_check": "Against hydroxyls' measured O 1s shifts in eight crystalline hydroxides and oxyhydroxides, r²SCAN's were 14% (0.16 eV) off on average, mostly too small, which passes our bar of 25%. LAK's and HSE06's were 12% off. In amorphous InGaZnO₄, ZnGa₂O₄ and ZnAl₂O₄, seven separations of O 1s from a metal's line, less the same in that metal's own oxide, were 92% (0.23 eV) off in r²SCAN, which misses that bar, though the sources themselves scatter by 0.1 to 0.3 eV. The shifts of metal–metal bonds in GaSe and InSe had the right sign and were 33% too small, but are too few for a test. No shift at a vacancy or a hydride was checked.", "series": "XPS shifts: oxygen vacancies in amorphous In–Ga–Zn oxide (In:Ga:Zn = 1:3:6)", "cell": {"name": "cell 6, site 96", "atoms_with_no_defect": "In7 Ga21 Zn42 O84", "side_Å": 12.43, "film's_density_g/cm³": 5.44}, "charge": "0", "metals_about_the_vacant_site_in_the_perfect_film": "In3Zn", "atoms_within_4_Å_of_the_defect_or_described_below,_by_their_numbers_in_this_cell,_xyz_in_Å": "the vacant site: 0.00 0.00 0.00; In 6: 0.93 -0.96 1.54; Zn 60: -2.40 0.32 0.22; In 1: -0.30 0.64 -2.35; In 4: 2.15 1.13 -0.49; O 93: 0.39 2.40 -1.11; O 145: -1.56 1.70 1.41; O 101: 1.75 0.07 -2.23; O 126: -0.74 -2.36 1.41; O 79: -0.87 -1.54 -2.41; In 0: -0.85 -2.82 -0.62; O 106: -2.35 0.79 -1.88; O 103: -2.68 -1.59 -0.33; O 100: 3.01 -0.25 0.91; Zn 30: -0.72 3.14 0.38; In 5: -0.79 1.04 3.27; Ga 18: -2.83 -1.08 -2.12; O 134: 0.63 -0.46 3.64; O 77: 1.20 -3.55 -0.67", "about_this_form": ["In r²SCAN this form's highest filled level lies over the conduction edge or within 0.3 eV of it, so in a larger cell the band may take its electrons."], "atoms": [{"line": "O 1s of atom 100", "is": "the most changed O within 4 Å", "neighbours_(and_how_many_O_each_metal_has)": "Zn at 1.95 Å (4 O), Zn at 1.97 Å (4 O), In at 2.14 Å (5 O), In at 2.28 Å (4 O)", "from_the_defect_Å": 3.15, "in_the_perfect_film": "Zn at 2.03 Å (4 O), Zn at 2.03 Å (4 O), In at 2.16 Å (6 O), In at 2.16 Å (5 O)", "moved_from_there_Å": 0.21, "initial-state_shift_in_r²SCAN_eV": 0.03, "of_which_the_change_from_the_perfect_film_eV": -0.41, "shift_with_the_hole_eV": {"r²SCAN": -0.54, "LAK": -0.6, "HSE06": -0.6}}, {"line": "In 3d of atom 6", "is": "a metal with a share of the trapped electrons", "neighbours": "O at 2.18, 2.18, 2.28 and 2.34 Å; nearest metal In at 3.16 Å", "from_the_defect_Å": 2.04, "in_the_perfect_film": "O at 2.12, 2.12, 2.12, 2.16 and 2.23 Å; nearest metal Ga at 3.24 Å", "moved_from_there_Å": 0.15, "s_electrons_gained_in_r²SCAN": 0.18, "initial-state_shift_in_r²SCAN_eV": 0.25, "of_which_the_change_from_the_perfect_film_eV": -0.03, "shift_with_the_hole_eV": {"r²SCAN": -0.57, "LAK": -0.58, "HSE06": -0.68}}], "other_atoms_within_4_Å": {"columns": "the atom (and its neighbours), its distance from the defect in Å, its initial-state shift in r²SCAN, and the change in that from the perfect film, in eV", "rows": ["Zn 60 (4 O, was 5 O) 2.43 0.51 0.30", "In 1 (5 O, was 6 O) 2.45 0.11 0.38", "In 4 (5 O, was 6 O) 2.48 0.12 0.10", "O 93 (In2Zn2) 2.67 0.52 0.31", "O 145 (InZn3) 2.70 0.57 0.29", "O 101 (In2Zn2) 2.84 -0.32 0.21", "O 126 (In2Zn2) 2.85 -0.38 -0.12", "O 79 (In2GaZn) 2.99 0.12 0.16", "In 0 (5 O) 3.01 -0.27 -0.20", "O 106 (InGaZn2) 3.11 0.44 0.29", "O 103 (InGaZn2) 3.14 0.17 0.13", "Zn 30 (4 O) 3.24 0.25 0.10", "In 5 (5 O) 3.52 -0.07 0.05", "Ga 18 (5 O) 3.70 0.00 0.14", "O 134 (In2Zn2) 3.72 0.13 -0.21", "O 77 (InGaZn) 3.81 0.10 -0.15"]}, "initial-state_shifts_in_r²SCAN_of_the_cell's_83_O": {"mean_change_from_the_perfect_film_of_the_10_within_4_Å_eV": 0.05, "greatest_eV": {"here": 1.2, "at_the_same_sites_in_the_perfect_film": 1.05}, "number_over_+0.8_eV": {"here": 2, "at_the_same_sites_in_the_perfect_film": 3}}, "mean_seconds_for_one_hole_on_16_vCPUs,_with_the_last_two_starting_from_r²SCAN's_orbitals": {"the start in PBEsol": 270, "r²SCAN": 369, "LAK": 392, "HSE06": 3078}, "run_times": ["r²SCAN ground state, with core levels and field gradients, in VASP, 2 runs (153 to 154 atoms): 434 to 506 s each on 16 vCPUs (AMD EPYC, Intel Xeon).", "single points with a core hole in r²SCAN, then LAK, then HSE06, in VASP, 2 runs (153 atoms): 2,970 to 5,251 s each on 16 vCPUs (AMD EPYC).", "LAK ground state, with core levels and field gradients, in VASP (153 atoms): 538 s on 16 vCPUs (Intel Xeon).", "HSE06 ground state, with core levels and field gradients, in VASP (153 atoms): 2,135 s on 16 vCPUs (Intel Xeon)."]}